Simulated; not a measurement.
{"formula": "Ni2HfSn", "space_group": "Fm-3m", "property": "relaxed structure and ground state", "method": {"name": "HSEsol", "program": "dft", "in_general": "The crystal is relaxed with density functional theory in a plane-wave PAW code, using HSEsol, a hybrid of PBEsol with a quarter of exact exchange at short range, with spin. DFT starts from a learned potential's guess (PET-MAD or PET-OMat) where that lies near the starting structure, and from the starting structure too where the guess goes far. A few collinear magnetic orders are tried wherever a moment survives, and the relaxation keeps the starting symmetry unless such an order lowers it. All this is at 0 K, for perfectly ordered crystals, without zero-point energy, spin–orbit coupling, a Hubbard U or long-range dispersion forces. Here r²SCAN relaxes each crystal first and searches its magnetic orders. HSEsol then relaxes it again on a coarser k-mesh, and its energy is corrected to the usual mesh by the change that r²SCAN shows between the two. In HSE06, where we tested it, that leaves an error of about 2 meV per atom in an insulator, and up to 20 in a metal. Where both functionals give a crystal no moments and a gap of over 0.15 eV, and r²SCAN shows that the coarser mesh displaces its structure, that is corrected in the same way.", "caveats": ["Elemental Ni's magnetic order and energy are in doubt, since its d orbitals have several states. In our tests in HSE06, a ferromagnet of lower symmetry lay 0.05 eV per atom below the cubic one that was compared.", "HSEsol keeps HSE06's screening length, which HSE06's authors chose partly by its agreement with 13 solids' measured band gaps."]}, "notes": ["HSEsol began from r²SCAN's result, and ran on a coarser k-mesh. Its energy is corrected to the usual mesh by the change that r²SCAN shows between the two, which in a metal leaves it uncertain by 5 to 20 meV per atom.", "Elemental Ni's magnetic order and energy are in doubt, since its d orbitals have several states. In our tests in HSE06, a ferromagnet of lower symmetry lay 0.05 eV per atom below the cubic one that was compared."], "structure": {"cell": {"a": 6.172}, "sites": [["Ni", "8c", 0.25, 0.25, 0.25], ["Hf", "4a", 0, 0, 0], ["Sn", "4b", 0.5, 0.5, 0.5]], "relaxed_in": "HSEsol", "starting_structure": "a measured one from the Crystallography Open Database", "before_relaxation": {"space_group": "Fm-3m", "cell": {"a": 6.24}, "sites": [["Ni", "8c", 0.25, 0.25, 0.25], ["Hf", "4a", 0, 0, 0], ["Sn", "4b", 0.5, 0.5, 0.5]]}}, "values": {"volume_Å3_per_atom": 14.69, "density_g_per_cm3": 11.71, "formation_energy_eV_per_atom": -0.623, "band_gap_eV": 0.0, "magnetic_order": "none"}, "measured": ["Measured at an unlisted temperature: a = 6.240 Å (Journal of Magnetism and Magnetic Materials 30, 374, 1983; COD 1523151). The relaxed volume is 3.2% smaller."], "notes_on_the_results": {"notes": ["Relaxed Ni₂HfSn: space group Fm-3m, 4 atoms in the primitive cell, 14.69 Å³ per atom, 11.71 g/cm³", "Neighbours: Ni has 4 Sn at 2.67 Å, 4 Hf at 2.67 Å and 6 Ni at 3.09 Å. Hf has 8 Ni at 2.67 Å and 6 Sn at 3.09 Å. Sn has 8 Ni at 2.67 Å and 6 Hf at 3.09 Å.", "Formation energy: −0.623 eV per atom, from ferromagnetic fcc Ni (space group Fm-3m), hcp Hf (space group P6_3/mmc) and grey Sn (space group Fd-3m).", "Magnetism: no moments. No lower state with moments came from a search in r²SCAN, or from a start with high spins in HSEsol.", "r²SCAN had relaxed the crystal to 15.09 Å³ per atom.", "Band gap (HSEsol): none, so it is a metal."]}, "run_times": {"this_calculation": ["r²SCAN single point, 6 runs (4 atoms): from 3 s (5×5×5 k-mesh, spin-polarised) to 8 s (15×15×15 k-mesh) on 4 vCPUs (Intel Xeon), summing to 32 s.", "r²SCAN relaxation, 2 runs (4 atoms, 4 steps): 5 s (9×9×9 k-mesh) and 13 s (15×15×15 k-mesh) on 4 vCPUs (Intel Xeon).", "HSEsol single point, 3 runs (4 atoms, 7×7×7 k-mesh): from 36 s to 74 s (spin-polarised) on 16 vCPUs, summing to 3.0 min.", "HSEsol relaxation (4 atoms, 7×7×7 k-mesh, 5 steps): 2.5 min on 16 vCPUs (AMD EPYC).", "Together these used 92 vCPU-minutes."]}}